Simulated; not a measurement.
{"formula": "Y2ScInS6", "space_group": "R3", "property": "dielectric response", "method": {"name": "r²SCAN perturbation theory, at 0 K", "program": "dft", "known_error": "In our tests against measurements, in r²SCAN, electronic permittivities over 5, in transition metals' compounds, were typically 16% too high (12 crystals), and static ones under 20 in those compounds were 13% off (10, mostly measured at room temperature)."}, "notes": ["The indices and the reflectance, at normal incidence, hold well below the gap and above the vibrations, and the polarisability is by Clausius and Mossotti's relation. A single permittivity is a mean over directions, and the single index and the reflectance follow from the mean electronic permittivity. The principal indices are listed lowest first, and the birefringence is their spread.", "Tensors have x along a and y in the plane of a and b, and a Born tensor is that of the atom at its site's listed position, with a row for each direction of the field. An element's sites are numbered in the structure's order.", "The listed frequencies are harmonic, at Γ and transverse, with each degenerate set given once. Stability away from Γ wasn't calculated.", "The static permittivity is for a cell that keeps its shape, so it leaves out any part from a piezoelectric strain.", "The remaining notes are on the crystal's structure and ground state.", "The gap in r²SCAN is typically 20 to 30% too narrow, by our tests."], "caution": "Some of these results are doubtful; see the notes after them.", "structure": {"cell": {"a": 6.731, "c": 17.961}, "sites": [["Y", "3a", 0, 0, 0], ["Y", "3a", 0, 0, 0.4954], ["Sc", "3a", 0, 0, 0.6978], ["In", "3a", 0, 0, 0.2024], ["S", "9b", 0.0415, 0.348, 0.7683], ["S", "9b", 0.0427, 0.684, 0.2684]], "relaxed_in": "r²SCAN", "starting_structure": "a calculated one from the Alexandria database"}, "values": {"static_permittivity": 18.4, "electronic_permittivity": 6.56, "ionic_permittivity": 11.9, "refractive_index": 2.56, "principal_refractive_indices": [2.557, 2.563, 2.563], "birefringence": 0.007, "reflectance_below_the_gap": 0.192, "electronic_polarisability_Å3_per_formula_unit": 36.4, "static_permittivity_tensor": [[17.6, 0, 0], [0, 17.6, 0], [0, 0, 20.1]], "electronic_permittivity_tensor": [[6.57, 0, 0], [0, 6.57, 0], [0, 0, 6.54]], "born_charges_e": [{"site": "Y1", "mean": 3.96, "tensor": [[4.11, -0.02, 0], [0.02, 4.11, 0], [0, 0, 3.66]]}, {"site": "Y2", "mean": 4.01, "tensor": [[4.08, -0.01, 0], [0.01, 4.08, 0], [0, 0, 3.89]]}, {"site": "Sc", "mean": 4.12, "tensor": [[4.13, 0.57, 0], [-0.57, 4.13, 0], [0, 0, 4.09]]}, {"site": "In", "mean": 3.98, "tensor": [[3.94, -0.37, 0], [0.37, 3.94, 0], [0, 0, 4.06]]}, {"site": "S1", "mean": -2.69, "tensor": [[-2.51, -0.07, 0.74], [0.05, -2.99, -0.5], [0.97, -0.66, -2.58]]}, {"site": "S2", "mean": -2.67, "tensor": [[-2.96, -0.09, -0.18], [-0.1, -2.38, 0.74], [-0.08, 0.84, -2.66]]}], "infrared_active_frequencies_cm-1": [83, 101, 113, 124, 142, 151, 178, 199, 201, 226, 231, 249, 254, 275, 280, 306, 311, 332], "permittivity_that_each_adds": [0.58, 0.26, 0.0, 0.83, 0.5, 2.29, 1.02, 1.07, 0.16, 0.05, 0.13, 3.21, 1.33, 0.28, 0.11, 0.01, 0.01, 0.0], "other_optical_frequencies_cm-1": [], "highest_polar_longitudinal_frequency_cm-1": 363}, "ground_state": {"method": "r²SCAN", "program": "dft", "energy_above_hull_meV_per_atom": 52, "magnetic_order": "none"}, "notes_on_the_results": {"notes": ["The k-mesh may be coarse for the vibrations. It wasn't refined further, since a small error in their forces would change the static permittivity by under 4%.", "Of the 11.9 that the ions add to the mean permittivity, 3.21 comes from the vibration at 249 cm⁻¹ (kinetic energy 59% S and 33% Sc), 2.29 from that at 151 cm⁻¹ (70% S and 21% Y) and 1.33 from that at 254 cm⁻¹ (74% S, 13% Y and 13% Sc). The lowest vibration that adds 0.1 or more is at 83 cm⁻¹ (44% In, 38% Y and 16% S), and adds 0.58. The polar vibrations' mean frequency, weighted by what each adds and taken over inverse squares, is 165 cm⁻¹.", "The lowest optical vibration's kinetic energy is 44% In, 38% Y and 16% S, and the highest one's 99% S."]}, "run_times": {"this_property": ["r²SCAN DFPT Γ-point phonons, permittivity and Born charges with their ground state (10 atoms, 4×4×4 k-mesh, further k-points of its own for the field's response): 39 s on 16 vCPUs (Intel Xeon)."]}}